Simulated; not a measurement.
{"formula": "La4PdIn", "space_group": "C2/c", "property": "relaxed structure and formation energy", "method": {"name": "r²SCAN", "program": "dft", "known_error": "On alloys and other crystals with few anions or none in our tests, it missed measured formation enthalpies by 0.05 eV per atom and volumes by 1.5% on average. Its competing phases and elements may have used any of our builds. Put on one zero, their energies agreed within 0.13 meV per atom in nine of ten, but about one magnetic run in fifty ended in another state."}, "notes": ["A learned potential took the relaxation's first steps, and DFT finished it. No distortion of lower symmetry was looked for, except any that an order of spins or orbitals brings, so the crystal may be unstable against one.", "The hull is built from a list of measured and predicted phases of these elements, in the same method. Most of those were relaxed by a learned potential and then loosely by DFT, which in a few left the potential's cell as it was.", "In our tests the cohesive energies of 22 transition metals missed by 0.4 eV per atom on average, and a compound carries its elements' errors in proportion.", "The states at the Fermi level are averaged over about 0.1 eV.", "A label such as La1 counts that element's sites, in the structure's order.", "The formation energy is relative to double hcp La, fcc Pd (ferromagnetic in r²SCAN, unlike the real metal; the moments lower that metal by about 10 meV per Pd atom) and tetragonal In."], "caution": "Some of these results are doubtful; see the notes after them.", "structure": {"cell": {"a": 8.985, "b": 14.783, "c": 6.137, "beta": 113.65}, "sites": [["La", "8f", 0.1145, 0.1942, 0.0732], ["La", "8f", 0.2201, 0.4243, 0.3525], ["Pd", "4e", 0, 0.9973, 0.25], ["In", "4e", 0, 0.6154, 0.25]], "relaxed_in": "r²SCAN", "before_relaxation": {"source": "a calculated one from the Alexandria database", "space_group": "C2/c", "cell": {"a": 9.01, "b": 14.596, "c": 6.127, "beta": 112.66}, "sites": [["La", "8f", 0.1142, 0.1923, 0.0721], ["La", "8f", 0.218, 0.4222, 0.3527], ["Pd", "4e", 0, 0.9955, 0.25], ["In", "4e", 0, 0.6157, 0.25]]}}, "values": {"formation_energy_eV_per_atom": -0.481, "energy_above_hull_meV_per_atom": 61, "cohesive_energy_eV_per_atom": 4.18, "band_gap_eV": 0.0, "states_at_fermi_level_per_eV_per_atom": 0.87, "unenhanced_sommerfeld_coefficient_mJ_per_K2_per_mol_of_atoms": 2.06, "density_g_per_cm3": 6.91, "volume_Å3_per_atom": 31.11, "magnetic_order": "none", "dimensions_of_bonding": 3, "is_polar": false, "nearest_neighbours_Å": {"La–Pd": 2.95, "La–La": 3.35, "La–In": 3.36}, "neighbours": {"La1": "7 La at 3.35 to 3.90 Å, 2 In at 3.36 and 3.39 Å and 2 Pd at 3.37 and 3.41 Å", "La2": "2 Pd at 2.95 and 3.03 Å (62° apart), 3 In (1 at 3.36, 1 at 3.47 and 1 at 3.75 Å) and 7 La at 3.64 to 3.90 Å", "Pd": "8 La at 2.95 to 3.41 Å and 2 Pd at 3.07 Å", "In": "10 La at 3.36 to 3.75 Å"}, "lowest_mixture_of_other_formulas": [{"formula": "La3In", "space_group": "P6_3/mmc", "share_of_atoms": 0.667, "formation_energy_eV_per_atom": -0.392, "structure_is_by_analogy": true}, {"formula": "LaPd", "space_group": "Cmcm", "share_of_atoms": 0.333, "formation_energy_eV_per_atom": -0.844, "structure_is_from": "the Materials Project"}], "energy_above_that_mixture_meV_per_atom": 61}, "notes_on_the_results": {"notes": ["Another structure of this formula, one from Alexandria in space group F-43m, lies 45 meV per atom below the crystal. That structure has a formation energy of −0.526 eV per atom and 31.3 Å³ per atom, and is listed with 24 atoms in its primitive cell. On its own mesh of k-points, that structure's gap is zero in r²SCAN.", "The La₃In in the mixture lies 6 meV per atom below a measured form, which is in space group Pm-3m (COD 1538828).", "No lower state came from starting with parallel or opposed spins."]}, "run_times": {"relaxation_and_ground_state": ["The learned potential PET-MAD, first guess at the structure, which DFT may not use (12 atoms): 10 s on 4 vCPUs (AMD EPYC).", "r²SCAN single point, 4 runs (12 atoms): from 32 s (96 k-points, light settings) to 75 s (24 k-points, spin-polarised) on 4 vCPUs (Intel Xeon), summing to 3.0 min.", "r²SCAN single point, 9 runs: from 19 s (12 atoms, 96 k-points, spin-polarised, light settings) to 2.6 min (24 atoms, 48 k-points, spin-polarised, light settings) on 16 vCPUs (Intel Xeon), summing to 10 min.", "r²SCAN relaxation (12 atoms, 105 k-points, 7 steps): 37 s on 16 vCPUs (Intel Xeon).", "r²SCAN single point with band energies (12 atoms, 144 k-points, bands at 188 k-points): 38 s on 16 vCPUs (Intel Xeon).", "Together these used 3.3 vCPU-hours."]}}